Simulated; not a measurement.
{"material": "amorphous SiO₂/largely crystalline HfO₂ with an oxide layer of 75% Th and 25% Ba", "family": "dipole layers between amorphous silica and largely crystalline hafnia", "design": {"dopant": "Th", "codopant": "Ba", "share": 25}, "added_cations_1e14_per_cm2": {"Ba": 1.81, "Th": 5.44}, "method": "Learned potentials made this structure. NEP89 quenched the two films, and PET-MAD relaxed them, and then, with every mass set to 25 u, melted the middle of the stack at 5000 K, held it at 3200 K for 4.5 ps, cooled it to 1400 K in 9 ps and then to 100 K, and relaxed it. r²SCAN at 500 eV (PAW, Γ point, dipole correction) then relaxed it for up to 12 steps, towards 0.12 eV/Å. Atoms tagged 0 stayed where the potentials put them, and those tagged 2 moved as one body. The undoped stacks' and crystalline oxides' values were calculated beforehand in the DFT code, with the same PAW files. A threshold shift is the vacuum step of a blank, which is the same stack with a layer of HfO₂, less this stack's.", "check_against_measurements": "This method missed its check: for six elements, differences between mean shifts were 0.32 V off, where 0.25 was allowed and predicting no change gives 0.44. That supports a large change's direction, and not its size. The other quantities are unchecked. No measured shift was compared for Ba. No measured shift was compared for Th.", "limits": "There is no silicon channel, gate metal or fixed charge, and the layer was put at the interface by hand. The potentials have no explicit long-range electrostatics. PET-MAD's energies favour large dipoles more than r²SCAN's do, so it probably exaggerates differences between layers. The slab's free faces can set its gap. The melt's height is fixed by an assumed volume for each oxide, which the added thickness mostly repeats.", "note": "This is one small glass. Its step scatters from glass to glass by 0.6 to 1.2 V, depending on the layer, so only the mean of many is a prediction. A state's shares are as the DFT code divides it among the atoms, and another division would give other shares.", "zero_of_the_shifts": "The blank only adds HfO₂ to HfO₂, which should shift nothing, yet its vacuum step lies 0.26 ± 0.05 V from that of the stack with no layer, for an unknown cause. So the zero of these shifts is unsure by about that much, and those from the blank were mostly more negative than the measured ones.", "threshold_shift_of_all_cells_V": {"mean": -0.793, "standard_error": 0.072, "cells": 128, "mean_from_the_stack_with_no_layer": -0.529}, "r2SCAN": {"vacuum_step_hafnia_less_silica_eV": -1.012, "slab_gap_eV": 4.498, "highest_filled_state_shares": {"O": 0.94, "Si": 0.0, "Hf": 0.03, "Th": 0.02, "Ba": 0.0}, "lowest_empty_state_shares": {"O": 0.4, "Si": 0.0, "Hf": 0.6, "Th": 0.0, "Ba": 0.0}, "threshold_shift_V": -0.45, "largest_force_left_eV_per_angstrom": 0.345, "dopants": {"Ba": {"effective_coordination_number": 6.2, "oxygen_bond_angstrom": 2.741, "share_of_its_oxygens_on_Si": 0.5, "share_of_its_oxygens_on_Hf": 0.5}, "Th": {"effective_coordination_number": 5.73, "oxygen_bond_angstrom": 2.341, "share_of_its_oxygens_on_Si": 0.41, "share_of_its_oxygens_on_Hf": 0.44}}, "Si_O_Si_bridges": 42, "oxygens_on_one_Si": 12, "O_O_bonds": 0}, "structure_from_the_learned_potentials": {"cell_angstrom": [10.5, 10.5, 30.0], "elements": "O Si O O O O O O O O O O O Si Si Si O O Si Si O O O O Si Si O Si Si O Si O Si O O O O Si O Si Si O O O Si O O O O O Si O O O O O O O Si O Si O Si O O Si Si Si Si O O O Hf O O Hf Hf O O O O O O O O O O O O Hf O O O Hf O Hf O O O O O O Hf O Hf O O Hf Hf Hf O O Hf O O O Hf Hf O O O O Hf O Hf Hf O Hf O Hf O Hf O O Hf Hf O O O Hf O O O Hf Th O O O Th O Th O O O O O O Th O O O Th Ba Th Ba O", "tags": "0110011100010000110011011111000110010011100000101001011000011110001100111112112222211121222111121121222111221121222211221121212211222112221112121111111111111111111111", "positions_angstrom": [[9.02, 7.674, 6.305], [4.614, 5.012, 14.22], [0.452, 6.769, 10.586], [6.569, 7.898, 8.915], [5.704, 0.952, 7.957], [4.17, 3.738, 17.225], [9.106, 6.448, 12.606], [2.454, 1.905, 9.676], [7.184, 9.766, 6.367], [5.627, 4.313, 5.739], [6.888, 3.154, 7.624], [1.044, 3.1, 11.596], [9.786, 10.264, 6.265], [10.114, 6.482, 6.643], [3.222, 9.884, 6.585], [6.782, 3.162, 5.996], [8.564, 5.234, 15.95], [0.674, 3.434, 16.65], [4.653, 4.762, 7.005], [9.652, 3.538, 6.28], [5.538, 6.239, 10.568], [5.752, 3.854, 14.498], [3.261, 10.345, 8.137], [5.937, 2.325, 10.011], [10.028, 7.046, 13.854], [1.853, 6.178, 9.94], [2.164, 9.802, 10.435], [8.958, 6.727, 16.478], [9.175, 4.836, 8.902], [6.327, 1.685, 5.505], [5.993, 0.391, 6.433], [7.036, 10.274, 10.316], [3.472, 9.788, 11.474], [0.166, 2.249, 6.138], [3.303, 5.57, 6.58], [9.125, 7.661, 15.074], [5.41, 5.811, 7.971], [2.508, 6.942, 6.997], [4.529, 0.201, 10.674], [4.398, 6.764, 11.582], [7.673, 8.964, 9.596], [2.224, 7.022, 8.59], [3.272, 8.268, 6.505], [9.987, 6.098, 8.235], [8.67, 9.215, 6.796], [1.891, 0.118, 5.964], [4.321, 8.388, 11.794], [4.352, 3.371, 7.841], [4.839, 6.073, 12.978], [10.084, 5.055, 5.833], [0.534, 0.724, 6.668], [9.618, 4.182, 10.286], [1.067, 7.062, 6.286], [7.946, 10.125, 13.645], [2.911, 6.414, 11.128], [8.748, 9.251, 8.417], [8.274, 3.358, 5.424], [9.363, 3.619, 7.863], [5.638, 2.512, 8.43], [3.552, 3.189, 11.653], [5.961, 0.922, 10.905], [0.546, 5.996, 14.448], [9.913, 3.101, 11.454], [4.597, 10.316, 5.865], [0.81, 0.624, 8.297], [6.348, 6.304, 9.171], [2.34, 3.226, 10.61], [9.8, 7.437, 11.487], [2.168, 0.381, 9.187], [7.698, 5.417, 9.166], [6.06, 1.298, 12.475], [1.995, 4.571, 9.687], [0.416, 7.915, 19.158], [1.981, 9.222, 19.006], [4.338, 1.162, 15.456], [2.087, 0.964, 24.143], [2.164, 0.119, 20.442], [2.171, 6.736, 18.86], [3.836, 7.362, 24.575], [3.836, 10.169, 24.516], [7.335, 10.171, 24.524], [7.338, 2.113, 24.574], [3.837, 4.92, 24.521], [5.398, 1.305, 18.624], [5.447, 6.629, 18.759], [7.29, 9.054, 20.887], [9.077, 4.967, 22.567], [3.863, 9.138, 20.832], [9.085, 7.688, 22.76], [9.086, 0.966, 24.146], [5.585, 10.215, 22.562], [3.883, 1.229, 20.715], [3.889, 3.926, 20.835], [5.535, 0.08, 20.502], [10.249, 6.92, 17.415], [2.087, 6.214, 24.148], [7.503, 6.334, 20.263], [4.835, 6.036, 15.486], [9.076, 10.215, 22.562], [9.273, 3.655, 12.808], [7.334, 4.922, 24.529], [5.586, 4.966, 22.567], [5.588, 0.965, 24.147], [7.562, 7.23, 17.156], [5.577, 5.32, 20.494], [3.866, 8.747, 17.164], [3.836, 2.11, 24.574], [0.337, 3.551, 23.048], [3.875, 2.816, 19.029], [2.105, 5.327, 20.464], [2.084, 4.962, 22.565], [7.39, 3.79, 20.966], [3.838, 8.8, 23.045], [2.087, 2.436, 22.756], [5.587, 7.687, 22.762], [2.084, 10.211, 22.56], [3.799, 7.97, 19.105], [9.066, 4.971, 20.512], [0.334, 10.17, 24.513], [0.337, 7.362, 24.574], [9.046, 8.86, 18.965], [0.249, 9.024, 20.922], [0.337, 8.799, 23.044], [0.316, 3.834, 20.876], [7.337, 3.556, 23.051], [9.085, 10.391, 20.4], [7.338, 7.364, 24.576], [3.837, 3.551, 23.047], [0.164, 6.321, 20.356], [7.381, 2.435, 19.001], [0.338, 2.111, 24.573], [9.085, 6.216, 24.151], [5.589, 2.438, 22.762], [8.863, 3.899, 18.819], [7.18, 7.942, 19.083], [5.588, 6.215, 24.152], [9.087, 2.439, 22.76], [0.335, 4.92, 24.519], [2.415, 1.393, 18.675], [4.786, 10.48, 17.063], [5.83, 3.919, 19.074], [2.086, 7.685, 22.758], [0.359, 1.02, 20.495], [7.336, 8.805, 23.048], [0.376, 2.557, 18.694], [8.979, 1.174, 18.723], [3.162, 4.317, 14.261], [2.165, 4.059, 18.949], [9.862, 0.348, 13.222], [8.893, 1.779, 14.79], [3.144, 2.076, 13.639], [2.965, 10.45, 12.838], [0.001, 8.321, 12.794], [7.058, 2.666, 16.926], [0.968, 1.798, 14.067], [9.51, 1.524, 11.384], [7.29, 1.09, 20.569], [10.089, 3.721, 14.824], [8.632, 8.234, 10.734], [3.852, 6.441, 20.696], [5.637, 9.279, 18.898], [6.704, 1.502, 14.701], [6.448, 8.147, 14.478], [6.139, 4.718, 16.864], [2.296, 5.564, 16.552], [6.391, 10.127, 16.07]]}, "structure_after_r2SCAN": {"cell_angstrom": [10.5, 10.5, 30.0], "elements": "O Si O O O O O O O O O O O Si Si Si O O Si Si O O O O Si Si O Si Si O Si O Si O O O O Si O Si Si O O O Si O O O O O Si O O O O O O O Si O Si O Si O O Si Si Si Si O O O Hf O O Hf Hf O O O O O O O O O O O O Hf O O O Hf O Hf O O O O O O Hf O Hf O O Hf Hf Hf O O Hf O O O Hf Hf O O O O Hf O Hf Hf O Hf O Hf O Hf O O Hf Hf O O O Hf O O O Hf Th O O O Th O Th O O O O O O Th O O O Th Ba Th Ba O", "tags": "0110011100010000110011011111000110010011100000101001011000011110001100111112112222211121222111121121222111221121222211221121212211222112221112121111111111111111111111", "positions_angstrom": [[9.02, 7.674, 6.305], [5.172, 5.122, 14.129], [0.467, 6.68, 10.496], [6.569, 7.898, 8.915], [5.704, 0.952, 7.957], [4.953, 4.022, 17.05], [9.409, 6.567, 12.702], [2.335, 1.884, 9.816], [7.184, 9.766, 6.367], [5.627, 4.313, 5.739], [6.888, 3.154, 7.624], [1.089, 3.531, 11.681], [9.786, 10.264, 6.265], [10.114, 6.482, 6.643], [3.222, 9.884, 6.585], [6.782, 3.162, 5.996], [9.385, 5.492, 15.703], [1.336, 3.734, 16.418], [4.653, 4.762, 7.005], [9.652, 3.538, 6.28], [5.526, 6.21, 10.53], [6.402, 4.057, 14.262], [3.261, 10.345, 8.137], [5.999, 2.314, 9.996], [10.598, 7.204, 13.692], [1.906, 6.145, 9.922], [2.192, 9.794, 10.418], [9.748, 6.948, 16.322], [9.175, 4.836, 8.902], [6.327, 1.685, 5.505], [5.993, 0.391, 6.433], [7.041, 10.232, 10.327], [3.477, 9.793, 11.473], [0.166, 2.249, 6.138], [3.303, 5.57, 6.58], [9.933, 7.965, 14.971], [5.41, 5.811, 7.971], [2.508, 6.942, 6.997], [4.531, 0.325, 10.797], [4.431, 6.79, 11.554], [7.689, 8.93, 9.598], [2.224, 7.022, 8.59], [3.272, 8.268, 6.505], [9.987, 6.098, 8.235], [8.67, 9.215, 6.796], [1.891, 0.118, 5.964], [4.344, 8.415, 11.656], [4.352, 3.371, 7.841], [5.02, 6.226, 12.928], [10.084, 5.055, 5.833], [0.534, 0.724, 6.668], [9.549, 4.148, 10.295], [1.067, 7.062, 6.286], [8.645, 10.43, 13.487], [2.938, 6.388, 11.138], [8.748, 9.251, 8.417], [8.274, 3.358, 5.424], [9.363, 3.619, 7.863], [5.638, 2.512, 8.43], [3.657, 3.285, 11.54], [6.038, 0.93, 10.902], [1.229, 6.195, 14.116], [9.987, 3.149, 11.488], [4.597, 10.316, 5.865], [0.81, 0.624, 8.297], [6.348, 6.304, 9.171], [2.349, 3.3, 10.636], [9.923, 7.466, 11.411], [2.168, 0.381, 9.187], [7.698, 5.417, 9.166], [6.222, 1.342, 12.458], [2.058, 4.559, 9.586], [1.208, 8.226, 18.964], [2.78, 9.529, 18.789], [5.151, 1.327, 15.262], [2.882, 1.32, 23.943], [2.953, 0.435, 20.228], [2.963, 7.046, 18.668], [4.631, 7.719, 24.374], [4.631, 10.526, 24.315], [8.13, 10.528, 24.323], [8.133, 2.469, 24.373], [4.632, 5.276, 24.32], [6.198, 1.615, 18.434], [6.252, 6.945, 18.585], [8.093, 9.386, 20.69], [9.872, 5.323, 22.367], [4.659, 9.464, 20.628], [9.881, 8.044, 22.559], [9.881, 1.322, 23.945], [6.38, 10.571, 22.361], [4.676, 1.55, 20.521], [4.687, 4.25, 20.627], [6.328, 0.405, 20.308], [11.036, 7.143, 17.262], [2.882, 6.571, 23.947], [8.313, 6.662, 20.074], [5.495, 6.208, 15.333], [9.871, 10.572, 22.361], [9.269, 3.526, 12.884], [8.13, 5.279, 24.328], [6.381, 5.323, 22.366], [6.383, 1.321, 23.946], [8.35, 7.444, 16.997], [6.382, 5.63, 20.288], [4.719, 9.018, 16.952], [4.632, 2.467, 24.373], [1.133, 3.907, 22.847], [4.656, 3.125, 18.833], [2.889, 5.643, 20.261], [2.879, 5.318, 22.364], [8.168, 4.147, 20.783], [4.634, 9.156, 22.844], [2.883, 2.792, 22.555], [6.382, 8.044, 22.561], [2.879, 10.567, 22.36], [4.594, 8.269, 18.911], [9.855, 5.292, 20.318], [1.13, 10.526, 24.312], [1.133, 7.719, 24.373], [9.842, 9.173, 18.757], [1.055, 9.358, 20.715], [1.132, 9.156, 22.843], [1.103, 4.166, 20.673], [8.132, 3.912, 22.85], [9.878, 10.715, 20.186], [8.133, 7.72, 24.375], [4.633, 3.908, 22.847], [0.952, 6.648, 20.167], [8.17, 2.72, 18.767], [1.134, 2.467, 24.372], [9.88, 6.573, 23.95], [6.384, 2.794, 22.561], [9.648, 4.196, 18.632], [7.98, 8.253, 18.898], [6.383, 6.572, 23.951], [9.882, 2.796, 22.559], [1.131, 5.277, 24.318], [3.187, 1.712, 18.485], [5.645, 10.745, 16.888], [6.646, 4.226, 18.859], [2.882, 8.041, 22.557], [1.142, 1.347, 20.27], [8.131, 9.161, 22.847], [1.153, 2.876, 18.474], [9.765, 1.473, 18.495], [3.784, 4.299, 14.255], [2.932, 4.368, 18.743], [10.734, 0.444, 13.191], [9.874, 1.839, 14.816], [3.973, 2.101, 13.465], [2.941, 10.4, 12.856], [0.365, 8.395, 12.494], [7.83, 2.956, 16.683], [1.782, 2.068, 13.867], [10.025, 1.528, 11.369], [8.085, 1.424, 20.364], [10.931, 3.892, 14.487], [8.648, 8.162, 10.723], [4.641, 6.755, 20.498], [6.445, 9.592, 18.71], [7.659, 1.773, 14.511], [7.19, 8.419, 14.368], [6.908, 5.014, 16.664], [2.981, 5.813, 16.392], [7.277, 10.423, 15.924]]}, "run_times": ["melt and quench of 2 cells with the learned potential PET-MAD, 64 runs (166 atoms): 2,287 to 4,981 s each on 4 vCPUs (AMD EPYC, Intel Xeon).", "r²SCAN relaxation, 128 runs (166 atoms): 161 to 1,592 s each on 16 vCPUs (AMD EPYC, Intel Xeon).", "HSE06 single point, 4 runs (166 atoms): 442 to 631 s each on 16 vCPUs (AMD EPYC)."]}